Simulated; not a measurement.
{"formula": "RbYPuCl6", "space_group": "P-31c", "property": "effective masses", "method": {"name": "r²SCAN+rVV10 without spin–orbit coupling or phonons, as the bare bands' conductivity masses, averaged over each edge's carriers at 300 K", "program": "The DFT code and BoltzTraP2 26.3.1"}, "notes": ["A carrier's mass is the harmonic mean over directions.", "The distance to the next band is the least at one k-point, among the states within 0.1 eV of the edge.", "A density-of-states mass is that of one band with both spins which would hold as many carriers.", "Spin–orbit coupling splits a degenerate valence top, and can make the holes' density-of-states mass lighter.", "The moments are held in their order, which a real crystal may have lost at 300 K. Another order, even of nearly the same energy, can halve or double a heavy mass.", "Values are capped at 50 mₑ. A heavier mass is only rough, and the interpolation's noise can make it far too light.", "In reality an actinide's 5f bands are much changed by spin–orbit coupling and by correlation, which are left out, so the figures for any edge that is made of them are only a rough guide.", "The remaining notes are on the crystal's structure and ground state.", "A partly filled 5f shell has several states in r²SCAN, and a calculation can end in one that is up to 0.1 eV per atom above the lowest, with another gap and another ranking of the magnetic orders.", "r²SCAN puts the filled 5f levels of plutonium too high and the empty ones too low, so the real gap may be much wider than r²SCAN's, as it was by 1.5 to 2 eV in our tests of three dioxides.", "The ground state's two gaps alone don't show whether spin–orbit coupling has inverted the bands.", "With spin–orbit coupling a gap in r²SCAN+rVV10 is usually too narrow, unless the bands are inverted, so it needn't be nearer the real one than the gap without.", "r²SCAN+rVV10 can choose the wrong magnetic order, or give one to a crystal that really has none."], "caution": "Some of these results are doubtful; see the notes after them.", "structure": {"cell": {"a": 7.22, "c": 13.25}, "sites": [["Rb", "2b", 0, 0, 0], ["Y", "2c", "1/3", "2/3", 0.25], ["Pu", "2d", "2/3", "1/3", 0.25], ["Cl", "12i", 0.0199, 0.3827, 0.1346]], "relaxed_in": "r²SCAN+rVV10", "starting_structure": "a calculated one from the Alexandria database"}, "values": {"electron_mass_mₑ": 8.6, "electron_masses_by_direction_mₑ": {"in the ab plane": 6.6, "along c": 23}, "electron_density_of_states_mass_mₑ": 7.8, "effective_density_of_conduction_states_at_300_K_per_cm3": 5.4e+20, "conduction_bottom_at": "M", "distance_to_the_next_conduction_band_of_its_spin_eV": 0.0, "distance_to_the_conduction_bottom_of_the_other_spin_eV": 0.14, "hole_mass_mₑ": "over 50", "hole_masses_by_direction_mₑ": {"in the ab plane": 44, "along c": "over 50"}, "hole_density_of_states_mass_mₑ": 24, "effective_density_of_valence_states_at_300_K_per_cm3": 2.9e+21, "valence_top_at": "Γ", "distance_to_the_next_valence_band_of_its_spin_eV": 0.0, "distance_to_the_valence_top_of_the_other_spin_eV": "over 3"}, "ground_state": {"method": "r²SCAN+rVV10", "program": "dft", "energy_above_hull_meV_per_atom": 64, "magnetic_order": "ferromagnetic", "kind_of_order_is_decided_in_this_method": false}, "notes_on_the_results": {"notes": ["The valence band comes within 0.02 eV of its top at M too.", "Holes, whose edge lies at Γ: 43.6 mₑ in the ab plane and 740 along c, with a harmonic mean of 64. Their band comes within 0.02 eV of that edge at M, where the gap counts as direct. Their density-of-states mass, that of one band with both spins which would hold as many carriers as all their valleys do, is 23.8 mₑ. Four bands of one spin meet at the edge, to within 5 meV. The other spin's edge lies about 5.20 eV lower.", "The gap of these bands, 0.70 eV, is well under HSE06's, 1.78, so their edges may be other states than the real ones, or have other shapes.", "The remaining notes are on the crystal's structure and ground state.", "The ground state's moments on plutonium are the spins alone, without the orbital moments that spin–orbit coupling brings. The real moments on plutonium, and their order, may be quite different, or they may vanish.", "The magnetic order is undecided, since the lowest states are too close to rank with confidence. The spins lie 7.2 Å or more apart and hardly couple, so they would be paramagnetic at all but the lowest temperatures."], "on_the_method": {"known_error": "We have no test on magnets or on bands as narrow as its electrons' and holes', whose masses depend strongly on the functional, and whose real carriers often hop as small polarons."}}, "run_times": {"this_property": ["r²SCAN+rVV10 single point with band energies, 4 runs (18 atoms, 75 k-points, spin-polarised): from 37 s (bands at 89 k-points) to 7.9 min (bands at 320 k-points) on 16 vCPUs, summing to 16 min.", "BoltzTraP2, band interpolation and Boltzmann transport (18 atoms, 22 bands, 73 irreducible k-points): 5 s on 4 vCPUs (Intel Xeon).", "Together these used 4.3 vCPU-hours."]}}